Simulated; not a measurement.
{"step": "SiH2F2* → SiHF2* + H*", "face": "Pt(111)", "about": "Part of a network of reactions for the thermal atomic layer deposition of Pt on itself. The slab was cut from the crystal at rev-vdW-DF2's lattice (a = 3.954 Å), and is 6.8 Å thick, with its lowest 50% of atoms held. In rev-vdW-DF2's tests of this slab with Cl, CO and an adatom, a finer k-mesh than the energies' moved an energy of adsorption by up to 0.02 eV (1.5%), a wider cell (where the site was the same) by 0.03 eV (1.7%), and more held layers by 0.04 eV (2.7%), where the percentages are of those energies' mean size.", "method": "Plane-wave PAW DFT in our DFT code. rev-vdW-DF2 made the structures and vibrations, from starts that learned potentials proposed, and r²SCAN+rVV10, optB88-vdW and RPBE are single points on those structures. optB88-vdW is close kin to rev-vdW-DF2, so their agreement shows little, and RPBE has no dispersion, so it binds large fragments too weakly. A star marks what is adsorbed. Each fragment is alone in its cell on a clean face, where a film that grows is crowded and rough. Energies are electronic, with no zero-point energy unless they say so. The slab is Pt76, with its lowest 38 atoms held, in a cell of 1.29 nm² by 25 Å, with a dipole correction. Its k-mesh is 2×2 shifted for structures and 3×3 shifted for energies, which are extrapolated from a Gaussian smearing of 0.2 eV. Each energy had a search for lower electronic states. rev-vdW-DF2's also tested for a magnet, and the other methods have spin only where it found one. Wavenumbers are with the slab held still, so by the reduced mass the stretch of a bond to one of its atoms is too low, by up to about half where that atom is much the lighter. Reactants and products are each at their lowest found, and apart, from runs that aren't among those timed here. For a metal complex that any cycle doses, a whole silane, H2, O2, O3 and N2O, that is only among the forms in which it lands from the gas. Free molecules and solids were relaxed in rev-vdW-DF2 too, in cells and meshes of their own, and each method has one cutoff for them and the slab. Atoms count as bonded within 1.22 times the sum of their covalent radii plus 0.1 Å, and hollows of different stacking aren't told apart.", "search": "The learned potential PET-MAD began 18 scans and 40 guesses with the bonds half made, and refined the lowest. Another learned potential climbed from 32 copies of the lowest tops. DFT tried 2 of the lowest paths, and a lower one may exist. Moves between sites and conformers are taken to be faster than the step. One calculator jumped between all these structures, which is the likely cause of any warning on its trajectory's energy.", "known_errors": ["Against 15 barriers of small molecules on Ru, Rh, Ir and NiAl, derived from measurements (three are those of functionals that match molecular beams, one of them RPBE), the mean absolute error was 0.41 eV (46% of the mean size) in rev-vdW-DF2, 0.50 (55%) in r²SCAN+rVV10, 0.35 (39%) in optB88-vdW and 0.16 (18%) in RPBE. On average rev-vdW-DF2 put the 7 from the gas 0.56 eV (77%) too low, the 5 splittings on the surface 0.29 eV (31%) too low and the 3 recombinations 0.28 eV (22%) too high. In rev-vdW-DF2, 29 differences between them of over 0.2 eV (0.87 on average) were 58% off, and 86% had the right sign. So rev-vdW-DF2 missed our pass mark (0.2 eV and 25%, with differences under 50% off and 85% right in sign). RPBE met it. Trends between faces are barely tested. No measured case had a halogen, a precursor or a large ligand, or was on Mo or a silicide.", "A random 162 steps were searched again on PET-MAD alone, about three times as hard and from another seed. In rev-vdW-DF2 its top was over 0.1 eV lower (about 14% of a typical barrier) in 24, and that much higher in 11. Only 10 of the lower ones were converged saddles that lead to the products, and those were at most 0.5 eV lower.", "As a test of the program alone, VASP made r²SCAN+rVV10 single points on the same structures for 1099 steps of smaller fragments without spin. Its barriers differed from our DFT code's by a mean 0.004 eV (0.6% of their mean size), and by at most 0.03."], "outcome": "On the lowest proposed path DFT found no saddle, and its start relaxed straight to the products. The top is no stationary point: DFT relaxed it with its reacting coordinates held where PET-MAD's path was highest, and with springs on any other bond within the adsorbate that was about to part. Its distances from the slab were held too, as a first relaxation slid away from that point or was otherwise unsound.", "in_rev-vdW-DF2": {"apart": {"SiHF2*": "Si to 1 Pt", "H*": "H to 3 Pt"}, "along_the_path": {"top": {"eV_against_the_top_on_the_structures_mesh": 0.0, "parting_Si2–H4_Å": 1.48, "bonded": "no bond to the slab"}, "after": {"eV_against_the_top_on_the_structures_mesh": -1.44, "parting_Si2–H4_Å": 2.75, "bonded": "Si to 1 Pt; H to 3 Pt"}}, "at_the_top": {"bonds_to_the_slab_Å": "none, and the nearest contact is 2.75 Å", "own_bonds_Å": {"F1–Si2": 1.61, "Si2–H3": 1.48, "Si2–H4": 1.48, "Si2–F5": 1.6}, "bader_charge_e": -0.03, "bader_charges_e": {"F1": -0.86, "Si2": 2.99, "H3": -0.65, "H4": -0.65, "F5": -0.86}, "work_function_eV": {"clean": 5.95, "with_it": 5.59}, "largest_move_of_a_slab_atom_Å": 0.05, "wavenumbers_cm-1": "47i 17i 23 63 77 81 297 641 680 809 843 904 918 2198 2226", "structure_Å": "F1 0.00 0.00 2.91; Si2 -1.40 -0.63 3.37; H3 -1.47 -0.58 4.84; H4 -2.50 0.05 2.66; F5 -1.40 -2.17 2.92"}}, "notes": ["SiH2F2* has no energy, as it relaxed to SiHF2* + H*."], "doubts": ["Some of these results are doubtful; see the notes after them."], "notes_on_the_results": {"doubts": ["On PET-MAD the molecule broke as it landed in 102 of 112 tries, so it probably also has a faster way to split than this one."]}, "run_times": ["a search for a fragment's poses with the learned potential PET-MAD (81 atoms): 1,021 s on 16 vCPUs (Intel Xeon).", "a search for a step's saddles with the learned potential PET-MAD (81 atoms): 1,555 s on 16 vCPUs (AMD EPYC).", "rev-vdW-DF2 search for a saddle and its ends in our DFT code, with the learned potential PET-MAD choosing the steps (81 atoms): 1,166 s on 16 vCPUs (Intel Xeon).", "rev-vdW-DF2 relaxation of a slab in our DFT code (76 atoms): 85 s on 16 vCPUs (Intel Xeon).", "rev-vdW-DF2 single point on a slab in our DFT code, with a search for lower electronic states, 3 runs (76 to 81 atoms): 26 to 1,449 s each on 16 vCPUs (AMD EPYC, Intel Xeon).", "r²SCAN+rVV10 single point on a slab in our DFT code, with a search for lower electronic states, 2 runs (76 to 81 atoms): 201 to 506 s each on 16 vCPUs (AMD EPYC, Intel Xeon).", "optB88-vdW single point on a slab in our DFT code, with a search for lower electronic states, 2 runs (76 to 81 atoms): 106 s each on 16 vCPUs (AMD EPYC, Intel Xeon).", "RPBE single point on a slab in our DFT code, with a search for lower electronic states, 2 runs (76 to 81 atoms): 88 to 185 s each on 16 vCPUs (Intel Xeon).", "searches for saddles and their ends with a learned potential, and not DFT (81 atoms): 7 s on one shared H100.", "rev-vdW-DF2 relaxation of a held top in our DFT code, with the learned potential PET-MAD choosing the steps (81 atoms): 150 s on 16 vCPUs (AMD EPYC).", "rev-vdW-DF2 force constants of an adsorbate by finite differences in our DFT code (81 atoms): 597 s on 16 vCPUs (AMD EPYC)."]}